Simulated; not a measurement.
{"film": "amorphous Ga–Zn oxide (Ga:Zn = 5:1)", "defect": "a proton", "series": "Protons in whole cells of amorphous In–Ga–Zn oxides, from film to film", "method": "Plane-wave PAW DFT in our DFT code, at the one k-point (¼, ¼, ¼) and at the film's own fixed lattice. r²SCAN found the structures, with the middle of a smooth cutoff at 330 eV in the searches and then at 540 eV. HSE06, DD-PBE0 and HISS are single points at those structures, at 510 eV. DD-PBE0 has 1/ε∞ = 0.309 of exact exchange, by the film's calculated ε∞, and HISS is a double range-separated hybrid. An even number of electrons was relaxed without spin, and then tested for a lower magnetic state in r²SCAN, but not in the hybrids. \"HSE06, relaxed\" has each structure converged again in HSE06. The search alone was at the k-point (½, ½, ½). A site is named by the metals about its O in the perfect film. The proton was relaxed from three starts on every O, and from more on the lower ones, with no anneal of the film. The hydride was relaxed in holes throughout the cell, and again about the lowest. A minimum or a hop wasn't kept if its atoms that move over 0.5 Å are 20 or more, and form a chain across the cell, and so join their own images. A glass can relax for good when it's disturbed. So at low or limiting minima the defect was undone and the film relaxed, and any gain of over 0.05 eV was added back there, and at each minimum that is nearer to that film than to the first. That test can miss a gain, so a low site may still owe some of its depth to one. It can also find a gain that a form hadn't taken, which puts that form too high. At −1, H was also searched throughout the cell as a hydroxyl beside two electrons that metals trap, mostly by drawing two metals together as the O between them made way. That search was at (¼, ¼, ¼), and passed over any form whose undoing left the glass itself lower. Each such form has its own correction for images. It had no hops, so how fast it arises is unknown. Hops between those minima were then tried in rounds, the likeliest to carry the flow first, by nudged elastic bands or from guessed saddles, and each saddle was converged and relaxed down both sides. It gets the lesser of their gains, and lies no lower than either. A converged elastic band also joins its own ends, at its top, and a low one that failed to was run longer, with twice the images. A band can step over a narrow saddle or a gain, or pass through a minimum or a hop that spans the cell, and so may join its ends too low. The search paired only minima whose O lie within 3.5 Å in the perfect film, and tried at most two hops between two O. But the film can shift two O together, so a last stage also allowed pairs whose O lie further apart, and any hop that was guessed to be low. It tried those that were likely to lower the way across, in up to six rounds. The long-range barrier is the top of the lowest way that was found from a site to its own periodic image, over the cell's lowest site, without the zero-point energy. The diffusivity D is that of one defect in equilibrium on the whole periodic network, as the mean of three axes. The search aims at the lowest way in any direction, so D is often that of one channel, which repeats from cell to cell. Rates are from harmonic transition-state theory with quantum modes and no thermal expansion, times Skodje and Truhlar's tunnelling factor for a parabolic barrier. A prefactor is one saddle's rate divided by exp(−barrier/kT), so it includes the zero-point energy, which the barrier leaves out. Every method's rate has r²SCAN's prefactor, in which any other mode within 15 cm⁻¹ of zero counts as 15. The modes are the whole cell's, at the search's settings. A site's share of the time includes its vibrations' free energy, and a rate from the lowest site counts only for that site's share. Only the sites and saddles that matter most were converged at 540 eV, and have their own hybrids and modes. The rest keep the search's energies, moved as those moved on average, though a hybrid can reorder them by a few tenths of an eV. A linear fit of ours, of the hybrids' energies to interatomic distances, then picked any further minima of charge +1 that a hybrid might put under the lowest, and up to three of those were converged too. One was passed over if it lay in another relaxed film, or if its own or a neighbour's undoing showed a gain in r²SCAN, or by that fit one of over half its depth in a hybrid. No value is the fit's. It also picked saddles to converge, where their assumed heights made a hybrid's way across seem too low or too high. A step's free energy is never taken as lower than that of either end. Where unconverged minima more than halved D in that way, the weightiest were converged too. A missed hop would make D too low, and a missed deeper site too high. A real film also has rarer and deeper sites than one cell, and other defects that trap, so fewer defects should move more slowly there. A formation energy has the Fermi level at the same method's conduction edge, with the atoms at rest, counts O from ½O₂ and H from ½H₂, and has Kumagai and Oba's correction for a charge's images, as the mean over the cell's converged structures at that charge. The level is the Fermi level at which the lowest forms that were found at the two charges tie, wherever they lie in the cell. It's counted from that edge, so one in the gap is negative. D at the edge is for the Fermi level at the conduction edge, if the proton freely becomes the cell's lowest hydride or, where that was searched, its lowest hydroxyl beside two trapped electrons, which are assumed not to move. It counts H's own three modes in each. A hydride can in fact hop, which may raise it by several decades where the (+1/−1) level is in the gap, while a lower form at −1 would lower it. In, Ga and Zn count as bonded to O within 2.65, 2.35 and 2.5 Å, and to H within 2.45, 2.2 and 2.25. A bond to O is broken or made if it passes that by 0.15 Å on both sides.", "film's_making": "The film is modelled by 8 cubic, periodic and stoichiometric cells of 174 atoms, with no surface and no hydrogen of their own. A learned potential cooled each from a melt, at 10 K/ps from 1,900 to 700 K, at no pressure. r²SCAN relaxed the cells to zero pressure, though a cube keeps a shear stress of about 1 GPa, and aged them: it put a vacancy (neutral, and +2) or a proton at each O, or a hydride beside each metal atom, relaxed, undid that and relaxed again, and kept any form that was over 0.04 eV lower with no O–O or metal–metal bond. A wider search can still find lower ones. A sputtered or ALD film isn't made so, and its structure may differ.", "known_errors": "In six cells of different compositions, r²SCAN's search went on with more starts at every O and about 70% more hops, but within its limits on which minima it pairs. That moved the barrier by at most 0.04 eV (3%), and D at 300 °C by at most 0.4 of a decade. An anneal by a learned potential, of 32 ps at up to 900 K, then led to a deeper site in two, by 0.12 and 0.18 eV (9 and 15% of the barrier, and about a decade in D), or in all six, by up to 0.5, if changes that span the cell count. In 14 cells the lowest site and the two weightiest saddles were converged again in a cell eight times as large, in r²SCAN at the lower cutoff and with no new search. The heights of 27 saddles moved by 0.12 eV (root mean square; 9% of the mean barrier), and by up to 0.3, while 1 didn't converge. None of those cells was of lowered density. Some of a site's depth in a hybrid may be a gain of the film's that r²SCAN lacks. The remaining tests were of single hops in such films. At the full cutoff and with opposite finite differences, 12 hops' r²SCAN prefactors moved by 0.08 of a decade (root mean square; 20%), but the harmonic approximation itself wasn't tested. At the same structures, 31 r²SCAN barriers differed in VASP by 0.05 eV (root mean square; 6%). Against the RPA at the same structures, 36 barriers of defects with H were on average 12% lower in r²SCAN, and 7 to 8% in HSE06 and DD-PBE0, while HISS's scattered by 12%. For 24 of bare vacancies, the root mean square difference was 5% in HSE06 and DD-PBE0, 10% in r²SCAN and 14% in HISS.", "lab_check": "For H⁺ in crystalline In₂O₃, HSE06's diffusivity at 450 °C was 6 times the measured one, within our bar of 30 times, but its activation energy was 44% (0.21 eV) too high, which misses our bar of 25%. In amorphous InGaZnO₄, HSE06's diffusivity (a geometric mean of eight cells) was off from four measured ones by a factor of 12 (from the logarithms' root mean square), within the bar of 30, being about 12 times too low at 100 °C and 19 times too high at 400. Its activation energy was 54% (0.44 eV) over the slope through those four, which misses the bar of 25%, and the other methods' were 46 to 68% over. The search was widened after the first comparison, in which HSE06 had a factor of 14 and 61%. The four are from one study, by way of a later paper's figure, of films rich in H whose ratio we took to be 1:1:1, and don't lie on one line: deuterium's slope up to 200 °C is 0.89 eV, and H's from 300 °C is 1.29. In crystalline ZnO, where we set no bar as measured slopes disagree, HSE06's diffusivity at 300 °C was about 85 times two measured ones, which traps may lower. Models of films' anneals and transistors' drift that were built on like calculations have missed their tests against measurements.", "cell": {"name": "cell 3", "atoms": "Ga60 Zn12 O102", "side_Å": 12.83, "film's_density_g/cm³": 5.2, "defects_per_cm³": "5e+20"}, "search": "456 relaxations and 362 tried hops (2 of them in the last stage) gave 342 minima and 311 saddles that were kept. Of those, 5 sites and 11 tops were converged at 540 eV and kept, which in r²SCAN at 300 °C have 100% of the defect's time and 74% of the resistance. The main ones are given.", "lowest_sites": [{"site": "O 148 (Ga3)", "hydrogen": [{"nearest_O_Å": 0.986, "next_O_Å": 1.75, "between_those_O_Å": 2.72, "nearest_O's_metals": "Ga at 1.88 Å (4 O), Ga at 2.00 Å (5 O)", "Bader_charge_e": 0.63}], "film's_change": {"furthest_move": "Ga by 1.12 Å", "move_over_0.5_Å": "1 Ga, 1 Zn and 4 O", "bonds_broken": "4 Ga–O and 1 Zn–O", "bonds_made": "3 Ga–O and 1 Zn–O"}, "over_the_lowest_eV": {"r²SCAN": 0.0, "HSE06": 0.0, "DD-PBE0": 0.0, "HISS": 0.0, "HSE06, relaxed": 0.0}, "share_of_the_defect's_time_in_r²SCAN": {"100 °C": "94%", "400 °C": "72%"}}, {"site": "O 148 (Ga3)", "hydrogen": [{"nearest_O_Å": 0.983, "next_O_Å": 1.75, "between_those_O_Å": 2.71, "nearest_O's_metals": "Ga at 1.91 Å (5 O), Ga at 1.96 Å (5 O)", "Bader_charge_e": 0.63}], "film's_change": {"furthest_move": "Zn by 1.10 Å", "move_over_0.5_Å": "1 Zn, 1 Ga and 2 O", "bonds_broken": "2 Ga–O and 1 Zn–O", "bonds_made": "2 Ga–O and 1 Zn–O"}, "over_the_lowest_eV": {"r²SCAN": 0.12, "HSE06": 0.13, "DD-PBE0": 0.13, "HISS": 0.11, "HSE06, relaxed": 0.12}, "share_of_the_defect's_time_in_r²SCAN": {"100 °C": "5%", "400 °C": "22%"}}], "lowest_way_across_in_r²SCAN": {"steps": 25, "sites": "O 92 (Ga3), O 160 (Ga2Zn), O 171 (GaZn2), O 166 (Ga2Zn), O 122 (Ga2Zn), O 148 (Ga3), O 159 (Ga3), O 167 (Ga2Zn), O 87 (Ga2Zn), O 88 (Ga3), O 130 (Ga2Zn), O 73 (Ga3), O 92 (Ga3)"}, "limiting_steps": [{"step": "the proton turns on its O", "top": "a saddle", "sites": ["Ga3"], "H_moves_Å": 2.3, "film's_change": {"furthest_move": "Zn by 0.61 Å", "move_over_0.5_Å": "1 Zn and 1 O", "bonds_broken": "1 Zn–O", "bonds_made": "3 Zn–O"}, "hydrogen": [{"nearest_O_Å": 0.965, "next_O_Å": 2.43, "between_those_O_Å": 3.32, "nearest_O's_metals": "Ga at 1.92 Å (4 O), Ga at 1.96 Å (5 O)", "Bader_charge_e": 0.58}], "atoms_within_3.5_Å_of_the_moving_H_xyz": "H 0.00 0.00 0.00; O 0.41 -0.47 -0.73; Ga 1.34 1.54 1.28; Ga -1.06 -1.19 -1.81; O -0.06 0.83 2.28; Ga 2.30 -0.79 -0.59; O 0.63 2.59 -0.04; O -1.72 0.85 -2.05; O 2.77 0.48 0.74; Ga -1.89 0.76 2.22; O -2.26 2.03 0.86; O -0.69 -3.00 -1.26; O -2.73 -0.79 1.77; O -2.86 -1.38 -1.21; O 1.38 -1.53 2.77; Ga -0.98 3.32 0.52", "imaginary_wavenumber_cm⁻¹": 478, "over_the_lowest_site_eV": {"r²SCAN": 1.45, "HSE06": 1.55, "DD-PBE0": 1.56, "HISS": 1.59, "HSE06, relaxed": 1.54}, "prefactor_from_r²SCAN's_lowest_site_THz": {"100 °C": 1300.0, "200 °C": 1200.0, "300 °C": 1100.0, "400 °C": 1100.0}, "share_of_the_network's_resistance_in_r²SCAN": {"100 °C": "33%", "400 °C": "6%"}}, {"step": "the proton moves to another O", "top": "a saddle", "sites": ["Ga2Zn", "Ga2Zn"], "H_moves_Å": 1.62, "film's_change": {"furthest_move": "Zn by 0.71 Å", "move_over_0.5_Å": "1 Zn", "bonds_broken": "2 Zn–O"}, "hydrogen": [{"nearest_O_Å": 1.208, "next_O_Å": 1.25, "between_those_O_Å": 2.45, "nearest_O's_metals": "Ga at 1.90 Å (4 O), Ga at 1.90 Å (4 O)", "Bader_charge_e": 0.63}], "atoms_within_3.5_Å_of_the_moving_H_xyz": "H 0.00 0.00 0.00; O 0.89 -0.04 -0.81; O -0.81 0.24 0.93; Zn 0.26 2.20 0.11; Ga -0.38 -1.23 2.15; Ga 0.66 -1.53 -1.96; O -0.84 -2.49 0.74; Ga 2.62 0.69 -1.14; O -1.06 -1.98 -1.94; Ga -2.58 0.75 1.42; O 1.35 -2.03 1.90; O -1.01 2.82 -1.21; O 1.70 -2.74 -1.04; Ga 0.84 -3.26 0.60; O 0.18 2.85 1.88", "imaginary_wavenumber_cm⁻¹": 916, "over_the_lowest_site_eV": {"r²SCAN": 1.37, "HSE06": 1.45, "DD-PBE0": 1.5, "HISS": 1.58, "HSE06, relaxed": 1.46}, "prefactor_from_r²SCAN's_lowest_site_THz": {"100 °C": 1200.0, "200 °C": 470.0, "300 °C": 270.0, "400 °C": 180.0}, "share_of_the_network's_resistance_in_r²SCAN": {"100 °C": "10%", "400 °C": "24%"}, "sets_the_barrier_in": ["HISS"]}, {"step": "the proton moves to another O", "top": "a saddle", "sites": ["Ga3", "Ga3"], "H_moves_Å": 3.12, "film's_change": {"furthest_move": "Zn by 1.09 Å", "move_over_0.5_Å": "1 Zn, 2 O and 1 Ga", "bonds_broken": "3 Ga–O and 1 Zn–O", "bonds_made": "2 Ga–O and 1 Zn–O"}, "hydrogen": [{"nearest_O_Å": 1.196, "next_O_Å": 1.29, "between_those_O_Å": 2.35, "nearest_O's_metals": "Ga at 1.78 Å (4 O), Ga at 2.09 Å (5 O)", "Bader_charge_e": 0.61}], "atoms_within_3.5_Å_of_the_moving_H_xyz": "H 0.00 0.00 0.00; O -0.52 0.47 0.97; O 1.02 -0.69 -0.37; Ga 1.11 -0.71 1.50; O 1.63 1.85 -0.94; Ga 2.27 0.17 -1.49; Ga -2.19 0.38 1.60; O 1.65 1.03 2.25; O 0.04 -2.07 2.20; Ga 1.95 2.19 0.80; O -2.79 -1.34 1.10; O -0.87 -0.03 -3.25", "imaginary_wavenumber_cm⁻¹": 1183, "over_the_lowest_site_eV": {"r²SCAN": 1.48, "HSE06": 1.53, "DD-PBE0": 1.61, "HISS": 1.69, "HSE06, relaxed": 1.53}, "prefactor_from_r²SCAN's_lowest_site_THz": {"100 °C": 18000.0, "200 °C": 4900.0, "300 °C": 2400.0, "400 °C": 1500.0}, "share_of_the_network's_resistance_in_r²SCAN": {"100 °C": "16%", "400 °C": "15%"}}, {"step": "the proton turns on its O", "top": "a saddle", "sites": ["Ga3"], "H_moves_Å": 2.25, "film's_change": {"furthest_move": "O by 0.38 Å"}, "hydrogen": [{"nearest_O_Å": 0.961, "next_O_Å": 2.29, "between_those_O_Å": 3.07, "nearest_O's_metals": "Ga at 1.88 Å (4 O), Ga at 1.95 Å (5 O)", "Bader_charge_e": 0.6}], "atoms_within_3.5_Å_of_the_moving_H_xyz": "H 0.00 0.00 0.00; O 0.53 -0.59 -0.54; Ga 1.33 1.39 1.20; O -0.09 0.67 2.18; Ga -0.45 -1.04 -2.17; O 0.59 2.41 -0.12; Ga 2.37 -0.96 -0.50; O -1.79 0.40 -2.14; Ga -1.91 0.58 2.12; O 2.81 0.34 0.77; O -2.57 -0.96 1.42; O -2.35 1.87 0.79; Zn -2.17 -2.22 -0.02; O 0.63 0.39 -3.02; O -0.79 -2.74 -1.36; Ga -1.04 3.11 0.41; O 1.32 -1.77 2.65", "imaginary_wavenumber_cm⁻¹": 618, "over_the_lowest_site_eV": {"r²SCAN": 1.48, "HSE06": 1.52, "DD-PBE0": 1.5, "HISS": 1.46, "HSE06, relaxed": 1.52}, "prefactor_from_r²SCAN's_lowest_site_THz": {"100 °C": 80.0, "200 °C": 74.0, "300 °C": 73.0, "400 °C": 73.0}, "share_of_the_network's_resistance_in_r²SCAN": {"100 °C": "1%", "400 °C": "1%"}, "sets_the_barrier_in": ["HSE06", "DD-PBE0", "HSE06, relaxed"]}, {"step": "the proton turns on its O", "top": "a saddle", "sites": ["Ga3"], "H_moves_Å": 2.26, "film's_change": {"furthest_move": "O by 0.57 Å", "move_over_0.5_Å": "1 O"}, "hydrogen": [{"nearest_O_Å": 0.965, "next_O_Å": 2.03, "between_those_O_Å": 2.88, "nearest_O's_metals": "Ga at 1.87 Å (4 O), Ga at 1.92 Å (4 O)", "Bader_charge_e": 0.61}], "atoms_within_3.5_Å_of_the_moving_H_xyz": "H 0.00 0.00 0.00; O -0.39 -0.56 0.68; O 0.85 1.78 -0.45; Ga -0.77 1.57 -1.48; Ga 0.98 -1.70 1.39; O -1.21 -0.07 -2.08; Ga -2.21 -0.39 1.08; O 1.39 -0.41 -2.08; Zn 2.49 0.52 -0.62; O 2.54 -1.21 0.59; O -3.16 -1.07 -0.36; O 0.70 -1.11 3.14; Ga 0.88 -2.07 -2.68", "imaginary_wavenumber_cm⁻¹": 617, "over_the_lowest_site_eV": {"r²SCAN": 1.45, "HSE06": 1.42, "DD-PBE0": 1.34, "HISS": 1.24, "HSE06, relaxed": 1.42}, "prefactor_from_r²SCAN's_lowest_site_THz": {"100 °C": 0.96, "200 °C": 1.2, "300 °C": 1.4, "400 °C": 1.5}, "share_of_the_network's_resistance_in_r²SCAN": {"100 °C": "0%", "400 °C": "0%"}, "sets_the_barrier_in": ["r²SCAN"]}], "long-range_barrier_eV": {"r²SCAN": 1.45, "HSE06": 1.52, "DD-PBE0": 1.5, "HISS": 1.57, "HSE06, relaxed": 1.51}, "its_range_across_methods": {"eV": 0.12, "percent_of_their_mean": 8}, "that_barrier_plus_the_lowest_site's_formation_energy_eV": {"r²SCAN": 0.84, "HSE06": 1.14, "DD-PBE0": 1.66, "HISS": 1.57, "HSE06, relaxed": 1.16}, "level_(+1/−1)_between_the_lowest_forms,_with_H⁻_alone_at_−1,_from_the_conduction_edge_eV": {"r²SCAN": 0.44, "HSE06": 0.24, "DD-PBE0": -0.33, "HISS": -0.21, "HSE06, relaxed": 0.22}, "that_level_with_the_lower_of_H⁻_and_a_hydroxyl_beside_two_trapped_electrons_eV": {"r²SCAN": 0.44, "HSE06": 0.24, "DD-PBE0": -0.33, "HISS": -0.21, "HSE06, relaxed": 0.22}, "methods_agree_on_that_one's_sign": false, "diffusivity": {"100 °C": {"log10_of_D_in_cm²/s": {"HSE06": -19.9, "DD-PBE0": -20.2, "HISS": -20.7, "HSE06, relaxed": -19.9}, "range_in_decades": 1.9, "log10_of_D_at_the_edge": {"HSE06": -19.9, "DD-PBE0": -30.7, "HISS": -28.0, "HSE06, relaxed": -19.9}, "proton's_over_deuteron's_in_r²SCAN": 2.3}, "200 °C": {"log10_of_D_in_cm²/s": {"r²SCAN": -15.0, "HSE06": -15.8, "DD-PBE0": -16.1, "HISS": -16.6, "HSE06, relaxed": -15.8}, "range_in_decades": 1.6, "log10_of_D_at_the_edge": {"r²SCAN": -15.0, "HSE06": -15.8, "DD-PBE0": -24.3, "HISS": -22.4, "HSE06, relaxed": -15.8}, "proton's_over_deuteron's_in_r²SCAN": 2.1}, "300 °C": {"log10_of_D_in_cm²/s": {"r²SCAN": -12.6, "HSE06": -13.2, "DD-PBE0": -13.5, "HISS": -14.0, "HSE06, relaxed": -13.2}, "range_in_decades": 1.4, "log10_of_D_at_the_edge": {"r²SCAN": -12.6, "HSE06": -13.2, "HSE06, relaxed": -13.2}, "proton's_over_deuteron's_in_r²SCAN": 1.9}, "400 °C": {"log10_of_D_in_cm²/s": {"r²SCAN": -10.9, "HSE06": -11.4, "DD-PBE0": -11.6, "HISS": -12.1, "HSE06, relaxed": -11.4}, "range_in_decades": 1.2, "log10_of_D_at_the_edge": {"r²SCAN": -10.9, "HSE06": -11.4, "DD-PBE0": -17.4, "HISS": -16.0, "HSE06, relaxed": -11.4}, "proton's_over_deuteron's_in_r²SCAN": 1.7}}, "Arrhenius_fit_of_D": {"activation_energy_eV": {"r²SCAN": 1.3, "HSE06": 1.42, "DD-PBE0": 1.43, "HISS": 1.43, "HSE06, relaxed": 1.42}, "log10_of_D0_in_cm²/s": {"r²SCAN": -1.1, "HSE06": -0.7, "DD-PBE0": -0.9, "HISS": -1.4, "HSE06, relaxed": -0.8}}, "notes": ["The defect was undone at 48 minima of charge +1, and the film gained under 0.05 eV at each."], "run_times": ["rough r²SCAN relaxations of a search, in our DFT code, 54 runs (174 atoms): 43 to 1,320 s each on 4 vCPUs (AMD EPYC, Intel Xeon).", "rough r²SCAN searches for saddles, from guesses or nudged elastic bands, with their descents, in our DFT code, 359 runs (175 atoms): 98 to 8,074 s each on 4 vCPUs (AMD EPYC, Intel Xeon).", "rough r²SCAN nudged elastic bands with twice the images, and their saddles and descents, in our DFT code (175 atoms): 700 s on 8 vCPUs (Intel Xeon).", "rough r²SCAN searches for saddles, from guesses or nudged elastic bands, with their descents, in our DFT code, 2 runs (175 atoms): 269 to 384 s each on 8 vCPUs (AMD EPYC).", "r²SCAN relaxation and single point, in our DFT code, 5 runs (175 atoms): 210 to 536 s each on 8 vCPUs (AMD EPYC, Intel Xeon).", "single points in HSE06, DD-PBE0, HISS, with the search for lower states, in our DFT code, 16 runs (175 atoms): 39 to 73 s each on one H100.", "HSE06 relaxation and single point, in our DFT code, 5 runs (175 atoms): 22 to 37 s each on one H100.", "the whole cell's rough r²SCAN force constants, by finite differences, in our DFT code, 16 runs (175 atoms): 129 to 165 s each on one H100.", "r²SCAN saddle search and single point, in our DFT code, 11 runs (175 atoms): 206 to 854 s each on 8 vCPUs (AMD EPYC, Intel Xeon).", "HSE06 saddle search and single point, in our DFT code, 11 runs (175 atoms): 25 to 44 s each on one H100.", "the molecule H₂ in each method, in our DFT code (2 atoms): 41 s on one H200."]}